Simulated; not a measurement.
{"formula": "CuNbO3", "space_group": "P2_1/c", "property": "dielectric response", "method": {"name": "r²SCAN perturbation theory, at 0 K", "program": "dft", "known_error": "In our tests against measurements, in r²SCAN, electronic permittivities over 5, in transition metals' compounds, were typically 16% too high (12 crystals), and static ones over 40 were from 6 to 130% too high, the largest worst (8, mostly measured at room temperature)."}, "notes": ["In our tests on crystals that have gaps under 1.5 eV and no Pb or Bi, the electronic permittivity was up to 40% off.", "Our six compounds of Cu had electronic permittivities 15 to 38% too high.", "The indices and the reflectance, at normal incidence, hold well below the gap and above the vibrations, and the polarisability is by Clausius and Mossotti's relation. A single permittivity is a mean over directions, and the single index and the reflectance follow from the mean electronic permittivity. The principal indices are listed lowest first, and the birefringence is their spread.", "Tensors have x along a and y in the plane of a and b, and a Born tensor is that of the atom at its site's listed position, with a row for each direction of the field. An element's sites are numbered in the structure's order.", "The listed frequencies are harmonic, at Γ and transverse, with each degenerate set given once. Stability away from Γ wasn't calculated.", "The remaining notes are on the crystal's structure and ground state.", "A real form can lie above another if it is made at high pressure or temperature. DFT can also misrank two forms, as r²SCAN puts rutile above anatase, and hcp Co above bcc.", "r²SCAN binds monovalent Cu in oxides too weakly against divalent Cu and the metal, by about 0.1 eV for each Cu atom in our test against measurement. So it makes Cu₂O unstable against CuO and Cu, though the real one is stable.", "r²SCAN puts Cu's and Ag's filled d levels too high, so such a compound's gap is typically 0.8 to 1.5 eV too narrow, and can close."], "caution": "Some of these results are doubtful; see the notes after them.", "values": {"static_permittivity": 45.9, "electronic_permittivity": 8.77, "ionic_permittivity": 37.2, "refractive_index": 2.96, "principal_refractive_indices": [2.838, 2.945, 3.094], "birefringence": 0.256, "reflectance_below_the_gap": 0.245, "electronic_polarisability_Å3_per_formula_unit": 9.52, "static_permittivity_tensor": [[53.1, 0, -4.4], [0, 48.9, 0], [-4.4, 0, 35.8]], "electronic_permittivity_tensor": [[8.57, 0, 0.23], [0, 9.57, 0], [0.23, 0, 8.15]], "born_charges_e": [{"site": "Cu", "mean": 0.78, "tensor": [[1.01, 0.05, -0.09], [-0.03, 0.55, -0.45], [-0.16, -0.24, 0.8]]}, {"site": "Nb", "mean": 7.84, "tensor": [[8.5, 0.54, -0.44], [-0.47, 7.81, -0.86], [-0.34, 0.55, 7.21]]}, {"site": "O1", "mean": -2.94, "tensor": [[-4.09, 2.14, -0.48], [2.06, -3.19, 0.3], [-0.33, 0.5, -1.55]]}, {"site": "O2", "mean": -2.84, "tensor": [[-1.59, -0.12, 0.64], [-0.22, -2.11, 0.83], [0.34, 0.37, -4.81]]}, {"site": "O3", "mean": -2.85, "tensor": [[-3.83, -2.01, 0.37], [-1.59, -3.06, 0.24], [0.5, 0.62, -1.65]]}], "infrared_active_frequencies_cm-1": [73, 89, 89, 91, 128, 136, 185, 206, 209, 221, 247, 255, 273, 281, 300, 329, 376, 419, 433, 446, 454, 515, 525, 553, 586, 740, 769], "permittivity_that_each_adds": [1.29, 0.02, 0.78, 3.56, 2.69, 0.91, 4.1, 10.3, 0.51, 3.8, 0.01, 0.19, 0.03, 0.03, 0.04, 2.48, 2.06, 0.93, 0.24, 0.02, 0.93, 0.73, 0.6, 0.77, 0.09, 0.07, 0.02], "other_optical_frequencies_cm-1": [70, 72, 77, 89, 90, 91, 111, 131, 141, 184, 213, 217, 224, 254, 261, 279, 314, 360, 365, 387, 421, 450, 464, 482, 497, 512, 553, 592, 653, 806], "highest_polar_longitudinal_frequency_cm-1": 776}, "structure": {"cell": {"a": 5.65, "b": 5.115, "c": 7.685, "beta": 95.35}, "sites": [["Cu", "4e", 0.2403, 0.2303, 0.0025], ["Nb", "4e", 0.2584, 0.732, 0.2815], ["O", "4e", 0.0527, 0.0646, 0.8079], ["O", "4e", 0.247, 0.6215, 0.0056], ["O", "4e", 0.437, 0.0549, 0.1917]], "relaxed_in": "r²SCAN", "starting_structure": "a measured one from the Crystallography Open Database"}, "ground_state": {"method": "r²SCAN", "program": "dft", "energy_above_hull_meV_per_atom": 73, "magnetic_order": "none"}, "notes_on_the_results": {"notes": ["The k-mesh may be coarse for the vibrations. It wasn't refined further, since a small error in their forces would change the static permittivity by under 4%.", "The least direct gap is only 0.97 eV in r²SCAN, whose gaps are usually too narrow, so the electronic permittivity and the figures that follow from it may be too large. In our tests r²SCAN's ε∞ was 7% above measurement in GaAs, but 29% in Cu₂O, whose band edge has d states.", "Of the 37.2 that the ions add to the mean permittivity, 10.3 comes from the vibration at 206 cm⁻¹ (kinetic energy 79% O and 20% Nb), 4.10 from that at 185 cm⁻¹ (80% O and 14% Nb) and 3.80 from that at 221 cm⁻¹ (82% O and 14% Nb). The lowest vibration that adds 0.1 or more is at 73 cm⁻¹ (89% Cu), and adds 1.29. The polar vibrations' mean frequency, weighted by what each adds and taken over inverse squares, is 157 cm⁻¹.", "The lowest optical vibration's kinetic energy is 47% Cu, 41% Nb and 12% O, and the highest one's 99% O.", "The structure's symmetry forbids piezoelectricity.", "The remaining notes are on the crystal's structure and ground state.", "The crystal's relaxation began in space group Pc with 20 atoms in the primitive cell, and ended within 0.03 Å of the higher symmetry of space group P2_1/c.", "Another structure of this formula, a measured one (COD 1530352) in space group C2/m, lies 41 meV per atom below the crystal."]}, "run_times": {"this_property": ["r²SCAN DFPT Γ-point phonons, permittivity and Born charges with their ground state (20 atoms, 96 k-points, further k-points of its own for the field's response): 1.9 min on 16 vCPUs (AMD EPYC)."]}}